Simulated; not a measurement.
{"property": "capture of carriers at a defect's level", "host": "β-Ga₂O₃", "formula": "Ga2O3", "space_group": "C2/m", "defect": "Se on a site of O", "symbol": "Se_O", "level": "(+3/+2)", "lies_on": "site 1 of O's 3 kinds (3 Ga at a mean 1.91 Å in the crystal)", "series": ["Capture at the levels of Se_O in β-Ga₂O₃", "Capture at the (+3/+2) level of Se_O in β-Ga₂O₃, alone and with a neighbouring defect", "Capture at the (+3/+2) level of defects on a site of O in β-Ga₂O₃", "Capture at the (+3/+2) level of Se on an anion's site, in several hosts"], "method": "Every value is calculated by DFT, and not measured, in our plane-wave PAW DFT code. Each is under its method's name: the screened hybrid HSE06; DD-r²SCAN, which is r²SCAN with a share of 1/ε∞ = 0.265 of unscreened exact exchange; the middle-range hybrid HISS; or plain r²SCAN, whose gap is too narrow. The cell has 170 sites, on r²SCAN's lattice, with one mean-value k-point and smooth cutoffs centred on 510 eV (HSE06 and HISS) and 540 eV (DD-r²SCAN and r²SCAN). Each charge's start came from a search of many sites, shapes and spins in r²SCAN and HSE06. HSE06 relaxed those starts. To find two states that a downhill path joins, one charge's structure is then given the other charge and relaxed. Each method relaxed both states at those spins, and followed each along the line through the minima, with closed shells kept unpolarised. Lower electronic states were searched for at both minima's structures, and not at the other points. The points take a looser SCF tolerance than the default, which moved a test's energy by under 0.2 meV. Where the carrier leaves its orbital on the defect, the difference of the two curves is extended as a straight line. Levels have Kumagai and Oba's correction (Phys. Rev. B 89, 195205), and count from that method's own band edges. The ions beyond the cell are added, as a second vibration that a point charge displaces, to the relaxation energies, Huang–Rhys factors, light, barriers and cross-sections. Cross-sections follow Alkauskas, Yan and Van de Walle (Phys. Rev. B 90, 075202), on each method's anharmonic curves. All take HSE06's electron–phonon coupling with the bands within 26 meV of the edge, uncorrected for the cell's charge, and a point charge's Sommerfeld factor at HSE06's harmonic mean mass. That analysis is by our own code. There is no spin–orbit coupling, dispersion term, vibrational entropy or narrowing of the gap by vibrations.", "lab_check": {"result": "This kind missed most of the marks that were set before it was compared with measurements. Only its levels passed. The figures are HSE06's, mostly for Si, Ge and GaN, and no gate oxide or silicon nitride was checked.", "levels": "Passed in HSE06 and DD-r²SCAN, and missed in the other two. 55 of 57 were found, and missed by 0.13 eV on average (10% of the gap), and by up to 0.67. DD-r²SCAN's missed by 0.13, HISS's by 0.18 and r²SCAN's by 0.28. Differences within a host missed by 0.14 eV, which is 90% of their mean size, though those over 0.2 eV had the right sign in 93% of pairs. The only three in oxides (Ga₂O₃ and ZnO) were all about 0.4 eV too shallow (34 to 71% of their depth). HSE06's gaps of GaN and AlN are 8% too narrow, and the other hybrids' 5 to 16% too wide. Oxides' gaps may be further off.", "relaxation_energies": "Missed. 20 were too large by 0.17 eV on average (53% of the measured mean), as an offset and not a factor, and the other hybrids' were larger still. In GaN about 0.07 eV of that comes from how the measured ones are defined. Changes within a host were good to 28%, and those over 0.1 eV had the right sign in 96% of pairs. Ten phonon energies were 37% too low, largely as they leave out the ions beyond the cell.", "light": "Missed. All 16 energies were too low, by 0.45 eV on average (17%; DD-r²SCAN's missed by 12% and HISS's by 11%) and by up to 1.3 in ZnO, though changes over 0.2 eV within a host all had the right sign. Ten widths in GaN were within 11% on average, but their order was unreliable.", "cross_sections": "Missed badly. 30 of 44 got a value. The 16 that release under three times their relaxation energy were off by a median factor of 10, and by up to 10⁵. The other 14 were off by a median factor of about 6,000, and by up to 10¹⁰ or more, nearly all too low, as were all 7 at attractive centres.", "barriers": "Missed. The cross-sections' own had a value for only 11, which missed by 0.02 eV on average, or as much as their size. Of the 16 classical barriers on the curves, 8 were under 0.1 eV, and the rest were 0.12 to 2.3 eV. So a high barrier or a small cross-section here doesn't show that the real capture is slow."}, "known_error": "A random sample, of 69 levels of 25 defects, was repeated in HSE06 in a cell about twice as large, at one k-point. In gaps over 2 eV the levels moved by 0.3% of the gap on average, the relaxation energies by 1.5% of their mean and the barriers by 5% of theirs. In narrower gaps those were 1.3%, 7% and 27%, the last mostly in a few cases. Cross-sections typically moved under twofold, but at worst by over 10⁵ (in Ge). By the later, fuller set of those repeats, about one in nine distances between the minima, and one in seven Huang–Rhys factors, moved by 10% or more. Searching 26 crossings in all coordinates changed their barriers by about 20% of their mean, and lowered 5 by over 0.1 eV. In a small cell, VASP's HSE06 repeated 172 sums of the two relaxation energies to 0.3% of their mean in the wider gaps, and to 0.5% in the narrower. In one more it ended in another electronic state, and was 55% higher. A barrier that rests on an extended curve is rough. Searching 47 defects again, with three times the random moves, found a state that was over 0.1 eV lower at 5 of their 154 stable charges (3%), all in oxides.", "definitions": "Q is the mass-weighted distance along the straight line from the higher charge's minimum (x = 0) to the lower's (x = 1). A charge's relaxation energy is its energy at the other's structure above its own minimum. Its phonon energy is from the cell's curvature along Q about that minimum, and its Huang–Rhys factor counts the phonons in its relaxation. A barrier on the curves is the least classical energy at which the two states meet, with the carrier at its band's edge. Tunnelling or a crossing off the line can make a real activation energy far lower, and a repulsive centre's field adds to it. Marcus's is (released − λ)²/4λ, for the mean relaxation energy λ, where the two are within twofold. A capture is inverted if it releases more than the final charge's relaxation energy. Light's energies are vertical ones, between the level and that band's edge. They're given where they lie in the gap and both charges keep the carrier on the defect, and don't show that it glows. A width is at half height, for a Gaussian. It takes one vibration along the line for all those in the cell, and so is narrower than they would give wherever soft and stiff ones both take part. A cross-section is for direct capture by many phonons alone, into one final structure, and is the coefficient over √(3kT/m), with the density-of-states mass. It leaves out capture through excited or hydrogen-like states, other vibrations, Auger capture and light, so a real one can be far larger. The carrier is taken to be in its band, though many oxides trap holes by themselves. A host's atom between the sites, with an empty site beside it, has sometimes just swung aside by about 1 Å, with its bonds whole. A small v is a vacancy.", "notes_with_values_in_HSE06_unless_they_name_another_method": ["In this host HSE06 traps a hole with no defect, about 0.24 eV from its band's edge. So a defect binds one only by as much as its level is deeper than that."], "band_gap_eV": {"HSE06": 4.21, "DD-r²SCAN": 5.54, "HISS": 5.39, "r²SCAN": 3.02}, "level_above_valence_band_eV": {"HSE06": 0.78, "DD-r²SCAN": 1.39, "HISS": 1.26, "r²SCAN": 0.05}, "distance_between_the_minima_u½Å": {"HSE06": 3.4, "DD-r²SCAN": 3.39, "HISS": 3.36, "r²SCAN": 3.51}, "longest_move_of_an_atom_Å": {"HSE06": 0.22, "DD-r²SCAN": 0.21, "HISS": 0.2, "r²SCAN": 0.27}, "part_of_each_relaxation_energy_from_ions_beyond_the_cell_eV": 0.3, "states": [{"charge": 3, "net_spin_μB": 1, "structure_in_HSE06": "One Se lies 0.83 Å from a 3-fold site of O, with 1 O at 1.77 Å and 3 Ga at 2.48 to 2.88 Å. Of the host's other atoms, these have drawn together: Ga–Ga from 3.61 to 2.88 Å. Of the host's other atoms, these have drawn apart: Ga–O from 1.94 to 2.74 Å.", "relaxation_is_a_rough_one_from_an_extended_curve_in": "r²SCAN", "relaxation_energy_eV": {"HSE06": 1.04, "DD-r²SCAN": 1.11, "HISS": 1.15, "r²SCAN": 0.86}, "phonon_energy_meV": {"HSE06": 24, "DD-r²SCAN": 24, "HISS": 25, "r²SCAN": 20}, "Huang_Rhys_factor": {"HSE06": 35.0, "DD-r²SCAN": 37.0, "HISS": 38.0, "r²SCAN": 31.0}}, {"charge": 2, "net_spin_μB": 0, "structure_in_HSE06": "One Se lies 0.65 Å from a 3-fold site of O, with 1 O at 1.83 Å and 3 Ga at 2.35 to 2.71 Å. Of the host's other atoms, these have drawn apart: Ga–O from 1.94 to 2.80 Å.", "relaxation_energy_eV": {"HSE06": 1.26, "DD-r²SCAN": 1.29, "HISS": 1.32, "r²SCAN": 1.1}, "phonon_energy_meV": {"HSE06": 27, "DD-r²SCAN": 28, "HISS": 28, "r²SCAN": 24}, "Huang_Rhys_factor": {"HSE06": 39.0, "DD-r²SCAN": 40.0, "HISS": 40.0, "r²SCAN": 37.0}}], "electron_capture": {"reaction": "Se_O(+3) + e⁻ → Se_O(+2)", "centre": "attractive", "energy_released_eV": {"HSE06": 3.43, "DD-r²SCAN": 4.15, "HISS": 4.13, "r²SCAN": 2.98}, "Marcus's_barrier_eV": {"HSE06": 1.13, "DD-r²SCAN": 1.81, "HISS": 1.7, "r²SCAN": 1.01}, "emitted_light_eV": {"HSE06": 2.17, "DD-r²SCAN": 2.86, "HISS": 2.81, "r²SCAN": 1.87}, "its_width_at_0_K_eV": {"HSE06": 0.53, "DD-r²SCAN": 0.54, "HISS": 0.54, "r²SCAN": 0.49}, "absorbed_light_that_frees_the_carrier_eV": {"DD-r²SCAN": 5.27, "HISS": 5.29}, "doubts_on_the_cross_section": "With the coupling at Se_O(+3) instead, HSE06 gives 3.3e-24 cm². An attractive centre often captures much faster through its hydrogen-like states.", "direct_multiphonon_cross_section_at_300_K_cm²": {"HSE06": 1.6e-22, "DD-r²SCAN": "under 1e-24", "HISS": "under 1e-24", "r²SCAN": 2.9e-21}, "in_HSE06": {"coupling_eV_per_u½Å": 0.016, "coupling_taken_at": "Se_O(+2)", "Sommerfeld_factor_at_300_K": 23.0, "coefficient_at_300_K_cm³_per_s": 3.5e-15, "cross_section_cm²": {"150 K": 1.6e-24, "450 K": 6.9e-21}, "its_activation_energy_near_300_K_eV": 0.23}}, "hole_capture": {"reaction": "Se_O(+2) + h⁺ → Se_O(+3)", "centre": "repulsive", "energy_released_eV": {"HSE06": 0.78, "DD-r²SCAN": 1.39, "HISS": 1.26, "r²SCAN": 0.05}, "barrier_on_the_curves_eV": {"HSE06": 0.02, "DD-r²SCAN": 0.02, "HISS": 0.0}, "Marcus's_barrier_eV": {"HSE06": 0.03, "DD-r²SCAN": 0.01, "HISS": 0.0, "r²SCAN": 0.22}, "emitted_light_eV": {"DD-r²SCAN": 0.27, "HISS": 0.1}, "absorbed_light_that_frees_the_carrier_eV": {"HSE06": 2.04, "DD-r²SCAN": 2.68, "HISS": 2.58, "r²SCAN": 1.15}, "doubts_on_the_cross_section": "A point charge overstates the repulsion of so heavy or weakly screened a carrier.", "direct_multiphonon_cross_section_at_300_K_cm²": {"HSE06": 8.2e-24, "DD-r²SCAN": 1e-23, "HISS": 1.6e-23, "r²SCAN": "under 1e-24"}, "its_range_among_the_hybrids_in_decades": 0.3, "in_HSE06": {"coupling_eV_per_u½Å": 0.011, "coupling_taken_at": "Se_O(+3)", "Sommerfeld_factor_at_300_K": 2.8e-09, "coefficient_at_300_K_cm³_per_s": 5e-17, "cross_section_cm²": {"150 K": "under 1e-24", "450 K": 1.3e-22}, "its_activation_energy_near_300_K_eV": 0.19}}, "agreement_between_methods": {"the_level_lies": {"in the gap's lower half": "HSE06, DD-r²SCAN, HISS and r²SCAN"}, "the_lower_barrier_on_the_curves_is": {"the hole's": "HSE06, DD-r²SCAN, HISS and r²SCAN"}, "the_electron's_capture_is": {"inverted": "HSE06, DD-r²SCAN, HISS and r²SCAN"}, "the_hole's_capture_is": {"not inverted": "HSE06 and r²SCAN", "inverted": "DD-r²SCAN and HISS"}, "range_of_λ_among_the_hybrids_as_percent_of_its_mean": 7}, "atoms_in_HSE06": {"orbital_that_takes_the_carrier": "By Löwdin's projections at x = 0.5 and one k-point, which can make like atoms differ, it has 52% on Se1 (mostly p), 13% on O2 (mostly p), 8% on O1 (mostly p) and 6% on O3 (mostly p), and 2% on the half of the atoms that is furthest from the defect.", "bonds_and_near_distances_that_change_most_Å_from_+3_to_+2": ["Se1–O2 2.53 → 2.81", "Ga2–Se1 2.653 → 2.431", "Ga3–Se1 2.882 → 2.705", "Se1–Ga1 2.484 → 2.355", "O2–Ga5 2.017 → 1.917", "Ga2–O4 2.032 → 2.120", "O1–Ga4 2.207 → 2.137"], "columns": "atom | place at x = 0, in Å from the defect's middle | move to x = 1, in Å | moments at x = 0 and 1, in μB | Bader charges likewise", "nearest_atoms": ["Se1 | 0.00 0.00 0.00 | -0.11 -0.02 0.16 | 0.53 0.00 | 0.43 0.01", "O1 | 1.43 -0.96 -0.40 | -0.02 0.07 0.03 | 0.07 0.00 | -1.16 -1.17", "O2 | 1.75 1.67 -0.72 | 0.11 0.10 -0.03 | 0.16 0.00 | -1.26 -1.33", "Ga2 | -1.05 -1.50 1.92 | 0.02 -0.03 -0.10 | 0.04 0.00 | 1.98 1.94", "Ga3 | -1.05 1.87 1.93 | 0.06 0.00 -0.04 | 0.01 0.00 | 1.99 1.98", "O3 | -0.64 -2.85 0.56 | -0.01 -0.11 -0.02 | 0.05 0.00 | -1.32 -1.34", "Ga4 | 2.22 0.27 -2.05 | -0.05 0.03 0.08 | 0.01 0.00 | 2.05 2.05", "O4 | -1.15 0.19 3.04 | 0.02 0.01 0.00 | 0.00 0.00 | -1.33 -1.33", "Ga5 | 2.11 3.26 -1.90 | 0.03 0.01 0.01 | 0.01 0.00 | 2.05 2.06"]}, "curves_in_HSE06": {"columns": "x | Q in u½Å | the cell's energy in eV above its own minimum, of Se_O(+3) | of Se_O(+2). Brackets mark a point that the curve leaves out, as one charge's electrons are changing their state there or before it, and a dash one that wasn't obtained.", "points": ["-1.75 | -5.95 | 2.603 | (6.018)", "-1.31 | -4.44 | 1.412 | (4.717)", "-0.87 | -2.96 | 0.610 | 3.259", "-0.43 | -1.46 | 0.145 | 1.940", "0.00 | 0.00 | 0.000 | 0.964", "0.25 | 0.85 | 0.048 | 0.548", "0.50 | 1.70 | 0.189 | 0.246", "0.75 | 2.55 | 0.422 | 0.062", "1.00 | 3.40 | 0.744 | 0.000", "1.38 | 4.67 | (1.373) | 0.147", "1.76 | 5.97 | (1.974) | 0.611", "2.13 | 7.25 | – | 1.412", "2.52 | 8.56 | – | 2.612"]}, "host_crystal": {"primitive_cell_Å": ["0.0000 3.0398 0.0000", "-1.3888 0.0000 5.6410", "6.1283 -1.5199 0.0022"], "supercell_matrix": [[-2, -2, -1], [-4, 1, 0], [1, -1, -2]], "nearest_image_Å": 12.6, "means_over_directions_in_r²SCAN": {"optical_permittivity": 3.78, "static_permittivity": 11.0, "mean_longitudinal_optical_phonon_meV": 80}, "masses_of_one_band_and_valley_in_HSE06": {"electron": {"density_of_states": 0.27, "harmonic_mean": 0.27}, "hole": {"density_of_states": 3.7, "harmonic_mean": 3.6}}}, "notes_on_the_results": {"notes_with_values_in_HSE06_unless_they_name_another_method": ["Se_O(+3) is never the lowest charge (a negative U), by at least 0.60 eV: +4 and +2 are equal at 1.38 eV from the valence band's edge, though their lowest states and its own aren't all on one kind of site."]}, "run_times": ["HSE06 relaxation and search for lower electronic states in our DFT code, 3 runs (170 atoms): 23 to 31 s each on one H100.", "HSE06 in our DFT code: both charges' relaxations, the points of both curves, and the searches for lower electronic states (170 atoms): 200 s on one H100.", "HSE06 relaxation of the perfect supercell, and band edges in the primitive cell, in our DFT code (170 atoms): 19 s on one H200.", "HSE06 electron–phonon couplings with the band edges in our DFT code (170 atoms): 175 s on one H100.", "DD-r²SCAN in our DFT code: both charges' relaxations, the points of both curves, and the searches for lower electronic states (170 atoms): 281 s on one H100.", "DD-r²SCAN relaxation of the perfect supercell, and band edges in the primitive cell, in our DFT code (170 atoms): 17 s on one H200.", "HISS in our DFT code: both charges' relaxations, the points of both curves, and the searches for lower electronic states (170 atoms): 256 s on one H100.", "HISS relaxation of the perfect supercell, and band edges in the primitive cell, in our DFT code (170 atoms): 51 s on one H200.", "r²SCAN in our DFT code: both charges' relaxations, the points of both curves, and the searches for lower electronic states (170 atoms): 1,002 s on 32 vCPUs (AMD EPYC 9755).", "r²SCAN relaxation of the perfect supercell, and band edges in the primitive cell, in our DFT code (170 atoms): 20 s on 32 vCPUs (AMD EPYC)."]}